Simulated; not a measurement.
{"formula": "Ba4Cu3TiO9", "space_group": "Pm-3n", "property": "orbital make-up of the electronic states", "method": {"name": "r²SCAN+U (U = 3 eV on Cu and 1.4 eV on Ti), with Löwdin's projections of the states", "program": "our DFT code", "known_error": "In our tests on eleven compounds of Cr to Ni, VASP's U, which acts on other orbitals than our DFT code's, gave the d states 1 to 9 points more of the valence edge, in one made the lowest empty state another band's, and moved the d states' centre up by up to 0.4 eV and the anion's p down by up to 0.6 in the five where those were compared, while another choice of orbitals often changes a share by 10 to 60% of itself."}, "notes": ["Our DFT code projects the states on free atoms' orbitals, made orthogonal by Löwdin's method, and our own script averages over energy, so counts and shares are approximate.", "A shell's centre is the mean energy of the middle 80% of its filled states, over all its element's atoms, and its marks are the means around their 10% and 90% points. Its count includes its share of the bonds, so a formally empty shell has one too.", "What a shell has below the lowest energy that is counted, as in the 2s bands of N, O and F, is left out, so its count can be short.", "Energies are from the valence-band top, and states are counted down to −12 eV, or −17 for Ba 5p. A shell may have gaps between its marks, so its centre is a mean and needn't be a level. Weight in a distant band can pull a mark far out, and the centre too.", "The U lowers the filled states of the shell that it acts on and raises the empty ones, so these figures depend on its size.", "The shares of the highest filled and the lowest empty state are means over any states that are degenerate with them. Those within 0.3 eV can differ, since a flatter band nearby can outweigh that state.", "The rest of the states lies in shells that aren't named, such as most elements' outer s, or in no orbital, as between the atoms. Most metals' empty p shells aren't projected on, so their neighbours' counts and shares take in part of that weight.", "The empty d shell of Ba is projected on for the shares, and not for the counts.", "The d shell of Ba is wide enough to take in part of the neighbours' states, so its weight in the filled states can be too high.", "These states are calculated without spin–orbit coupling, which would split Ba 5p.", "The remaining notes are on the crystal's structure and ground state.", "In our tests on ten oxides and oxychlorides of divalent Cu, the gap in r²SCAN with a U missed measured ones by 0.4 eV on average, and was from 1.0 too narrow to 0.4 too wide.", "r²SCAN+U can choose the wrong magnetic order, or give one to a crystal that really has none."], "caution": "The crystal's structure or ground state is in some doubt; see the notes after the results.", "structure": {"cell": {"a": 7.892}, "sites": [["Ba", "8e", 0.25, 0.25, 0.25], ["Cu", "6b", 0, 0.5, 0.5], ["Ti", "2a", 0, 0, 0], ["O", "6c", 0.25, 0, 0.5], ["O", "12f", 0.2528, 0, 0]], "relaxed_in": "r²SCAN+U (U = 3 eV on Cu and 1.4 eV on Ti)", "starting_structure": "a calculated one from the Materials Project"}, "values": {"filled_shells": {"Ba 5p": {"electrons_per_atom": 5.9, "centre_eV": -10.9, "lower_mark_eV": -11.4, "upper_mark_eV": -9.4}, "Cu 3d": {"electrons_per_atom": 9.3, "centre_eV": -4.11, "lower_mark_eV": -5.4, "upper_mark_eV": -2.0}, "Ti 3d": {"electrons_per_atom": 2.0, "centre_eV": -3.24, "lower_mark_eV": -5.4, "upper_mark_eV": -1.6}, "O 2p": {"electrons_per_atom": 5.2, "centre_eV": -2.27, "lower_mark_eV": -5.0, "upper_mark_eV": -0.8}}, "shares_within_0.3_eV_of_the_valence_band_top_percent": {"O 2p": 75, "Cu 3d": 19, "Ti 3d": 1, "Ba 5d": 1, "the rest": 4}, "shares_within_0.3_eV_of_the_conduction_band_bottom_percent": {"Cu 3d": 54, "O 2p": 26, "Ti 3d": 10, "Ba 5d": 2, "the rest": 8}, "shares_of_the_highest_filled_state_percent": {"O 2p": 78, "Cu 3d": 18, "Ti 3d": 1, "the rest": 4}, "shares_of_the_lowest_empty_state_percent": {"Cu 3d": 53, "O 2p": 18, "Ti 3d": 15, "Ba 5d": 3, "the rest": 11}}, "ground_state": {"method": "r²SCAN+U", "program": "our DFT code", "energy_above_hull_meV_per_atom": 20, "magnetic_order": "antiferromagnetic"}, "notes_on_the_results": {"notes": ["The highest energy at which Ba 5p holds most of the states is −10.42 eV, and the next band begins 4.05 eV above that.", "The remaining notes are on the crystal's structure and ground state.", "The electrons with a U may settle in several states, and this is the lowest that a search found in this cell."]}, "run_times": {"this_property": ["Our DFT code, r²SCAN+U single point with density of states, 2 runs (34 atoms, 4×4×4 k-mesh, 7×7×7 k-mesh for the density of states, spin-polarised): 46 to 87 s each on 16 vCPUs (AMD EPYC).", "Of these, the runs added for the analysis of the shells (methods run: r²SCAN+U) used 12 vCPU-minutes.", "Of these, the runs added for the analysis of the band edges (methods run: r²SCAN+U) used 23 vCPU-minutes.", "A calculation may also rest on runs that weren't added for it."]}}